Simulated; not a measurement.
{"formula": "Ag2SnGeS4", "space_group": "Ama2", "property": "refractive index and optical absorption", "method": {"name": "r²SCAN by independent particles, moved to HSE06's gap, without excitons, local fields, phonons or spin–orbit coupling", "program": "dft", "known_error": "In our tests on 54 crystals with direct gaps over 1.2 eV, it missed the refractive index measured below the gap by 3% on average, while Abbe numbers were about a quarter too high, and absorption near the edge was often only half the measured."}, "notes": ["The onsets share the error of HSE06's gap. In our tests on 80 compounds of Cu or Ag, HSE06 missed the measured gap by 0.35 eV on average, and was usually too narrow.", "Coordinates of k are in the reciprocal axes of the conventional cell.", "The remaining notes are on the crystal's structure and ground state.", "r²SCAN puts Cu's and Ag's filled d levels too high, so such a compound's gap is typically 0.6 to 1.1 eV too narrow, and can close."], "structure": {"cell": {"a": 10.062, "b": 10.316, "c": 7.076}, "sites": [["Ag", "8c", 0.0923, 0.1215, 0], ["Sn", "4a", 0, 0, 0.4885], ["Ge", "4b", 0.25, 0.3051, 0.4172], ["S", "4b", 0.25, 0.1204, 0.5774], ["S", "4b", 0.25, 0.4626, 0.6288], ["S", "8c", 0.0644, 0.312, 0.2408]], "relaxed_in": "r²SCAN", "starting_structure": "a calculated one from the Open Quantum Materials Database"}, "values": {"refractive_index_at_long_wavelengths": 2.73, "electronic_permittivity": 7.46, "refractive_index_at_589_nm": 3.04, "refractive_index_at_589_nm_by_polarisation": {"along a": 3.18, "along b": 2.97, "along c": 2.96}, "birefringence_at_long_wavelengths": 0.114, "birefringence_at_589_nm": 0.224, "abbe_number": null, "onset_of_direct_absorption_at_1_per_μm_eV": 2.39, "onset_above_band_gap_eV": 0.03, "onset_of_direct_absorption_at_10_per_μm_eV": 2.77, "direct_absorption_at_589_nm_per_μm": 0, "efficiency_of_an_ideal_solar_cell_0.5_μm_thick_by_direct_absorption_percent": 14.2}, "ground_state": {"method": "r²SCAN", "program": "dft", "energy_above_hull_meV_per_atom": 15, "magnetic_order": "none"}, "notes_on_the_results": {"notes": ["Every transition is moved up by 0.49 eV, which makes the least direct gap 2.36 eV, as in HSE06. That is also its band gap, to within 0.02 eV.", "The transition across r²SCAN's least direct gap, at a point near k = (0, 0, 0.67), is weak: its Kane energy 2|p|²/m is 0.89 eV, as a mean over polarisations (2.7 along a, 0.00 along b and 0.00 along c). The first transition at that point whose mean Kane energy is 1 eV or more lies 0.97 eV higher.", "Some polarisation reaches 1 per μm at 2.36 eV, and at 2.73 eV all of them do, a spread of 0.37 eV. By axis, it is first reached at 2.36 eV along a, 2.73 eV along b and 2.65 eV along c.", "Up to 9 eV, the mean ε₂, smoothed by 0.1 eV, has peaks of 9.2 at 4.2 eV and 10 at 5.0 eV.", "The mean index rises by 0.3863 from 656 to 486 nm, for an Abbe number of 5.3, which doesn't count, since the crystal absorbs at or near those wavelengths.", "Sunlight (AM1.5G) offers 8.1 mA/cm² above the band gap of 2.35 eV, of which a film 500 nm thick on a mirror, with no reflection at its front, absorbs 7.5. With only the radiative loss of a perfect absorber with that gap, a film's efficiency would be 14.2%."]}, "run_times": {"this_property": ["HSE06 single point with band energies (16 atoms, 32 k-points, bands at 7 k-points): 55 s on 16 vCPUs (Intel Xeon).", "r²SCAN single point with independent-particle optics (16 atoms, 48 k-points, 24-point k-mesh for the optics, 159 bands, k·p interpolation between the k-points): 68 s on 4 vCPUs (AMD EPYC).", "r²SCAN single point with independent-particle optics (16 atoms, 48 k-points, 1 k-point for the optics, 28 empty bands): 31 s on 4 vCPUs (AMD EPYC).", "Together these used 21 vCPU-minutes."]}}